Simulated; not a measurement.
{"material": "amorphous Hf₀.₉Si₀.₁O₂ on Si₃Ge", "family": "amorphous insulators on silicon, germanium and other cubic channels", "design": {"channel": "Si3Ge", "host": "Hf", "guest": "Si", "share": 0.1, "nitrogen": 0}, "what": "band alignment of amorphous Hf₀.₉Si₀.₁O₂ and Si₃Ge(001), as the mean of 10 stacks", "method": "A stack is periodic, with two abrupt interfaces on Si₃Ge(001), and has no native oxide, interlayer, hydrogen or fixed charge. The insulator has just enough extra anions to take the electrons of the faces' cut bonds. The channel is an unstrained, ordered cell of eight atoms, and not a random alloy. The insulator was melted and quenched between the faces by the learned potential PET-MAD, with every mass set to 25 u, under restraints that keep the channel whole, its back bonds free of anions, the anions apart and the film unpolarised. Then r²SCAN relaxed it for up to about eight steps at one k-point, with the channel's inner planes held, and lined up the two sides by the potentials at their atoms. The insulator's edges are medians over 6 cells of the glass alone, which PET-MAD quenched and r²SCAN relaxed. They are from PBE0 with 1/ε∞ of exact exchange, in one snapshot of PET-MAD's zero-point and 300 K vibrations. The channel's edges are HSE06's at r²SCAN's lattice, with the valence edge raised as spin–orbit coupling raises r²SCAN's. The code is our DFT code, but for the channel's lattice and spin–orbit shift and the glass's ε∞, which are VASP's. The optical permittivity is from r²SCAN in VASP.", "check_against_measurements": {"summary": "This method failed its check, against internal photoemission from one group on 12 channels and photoemission from seven groups on silicon. Between channels, a change in the insulator's conduction edge over the channel's valence edge was 0.68 eV off (root mean square), where 0.5 was allowed and predicting no change gives 0.70. A change of insulator was 0.69 eV off for electrons, against 0.64, and 0.87 for holes, against 0.92. Without silica, both were about twice as far off as predicting no change. Against internal photoemission, the conduction edges of insulators other than silica lay 0.5 eV too low on silicon, on average, and 0.5 eV too high on germanium. Barriers for holes were 0.7 eV too high on average, and Al₂O₃'s and HfO₂'s on silicon 0.9 to 2.3 eV too high. Nine of the alloy channels weren't compared, SiGe among them. The channel's gap, which the barrier for electrons subtracts, is unchecked, as are the density, the permittivity and the bonds.", "properties": {}}, "caveats": ["The potential feels no long-range field, and it sets where the ions near the interface end up, and so the interface's dipole. Melting eight pairs again in r²SCAN moved their mean barriers by up to 0.7 eV, and the standard errors leave that out.", "A stack has a gap if r²SCAN gives it over 0.3 eV at its one k-point. The others are averaged in, and the mean is unsound if they are the majority.", "By our own rule, a cell is partly crystallised if its cations' strongest Bragg peak is over half a perfect crystal's. Glassy ones have 0.15 to 0.4 of it, and some lie between.", "The hybrid's gaps of these glasses can miss those of real films by about 2 eV either way. Silica's is 9.9 eV against a measured 8.9 (Afanas'ev and Stesmans, 2000)."], "against_photoemission": "This very pair wasn't compared. In the check's Hf₀.₉Si₀.₁O₂ on Si, the insulator's conduction edge over the channel's valence edge is 0.25 eV below one group's measured value, and the barrier for holes is 0.63 eV above one group's measured value. This design may miss by another amount.", "percent_of_stacks_with_a_gap": 90.0, "channel_gap_ev": 0.915, "values": {"electron_barrier_ev": 2.022, "hole_barrier_ev": 3.543, "insulator_gap_ev": 6.48, "density_g_cm3": 8.129, "optical_permittivity": 3.819}, "standard_errors_of_sampling": {"electron_barrier_ev": 0.116, "hole_barrier_ev": 0.083, "insulator_gap_ev": 0.126, "density_g_cm3": 0.129, "optical_permittivity": 0.066}, "standard_deviation_between_stacks_ev": 0.174, "with_the_glass_edges_from": {"r2scan": {"electron_barrier_ev": 1.352, "hole_barrier_ev": 2.498}, "hse06": {"electron_barrier_ev": 1.757, "hole_barrier_ev": 3.195}, "dielectric_dependent_pbe0_at_rest": {"electron_barrier_ev": 2.135, "hole_barrier_ev": 3.67}}, "partly_crystallised_but_counted_with_the_rest": {"stacks": "0 of 10", "cells_of_the_glass": "0 of 6"}, "definitions": "The barrier for holes is the channel's valence edge less the insulator's, and that for electrons is the insulator's conduction edge less the channel's. By our own rule, the glass's valence edge passes over one filled level for every 20 anions, which in oxides usually puts it 0.2 to 0.7 eV under the highest, and with nitrogen can put it further. Its conduction edge passes over up to as many empty levels that are spread over fewer than ten atoms.", "run_times": ["r²SCAN and HSE06 on the channel's crystal in our DFT code (8 atoms): 120 s on 16 vCPUs (Intel Xeon).", "melt, quench and vibrations of the glass with PET-MAD, 6 runs (99 atoms): 1,576 to 2,757 s each on 4 vCPUs (AMD EPYC).", "r²SCAN relaxation of the glass in our DFT code, 6 runs (99 atoms): 158 to 299 s each on 16 vCPUs (AMD EPYC, Intel Xeon).", "levels of the glass in our DFT code, once with HSE06 and twice with dielectric-dependent PBE0, 6 runs (99 atoms): 419 to 753 s each on 16 vCPUs (AMD EPYC, Intel Xeon).", "melt and quench of the insulator on the channel with PET-MAD, 10 runs (218 atoms): 478 to 1,137 s each on 16 vCPUs (AMD EPYC, Intel Xeon).", "r²SCAN relaxation of the stack in our DFT code, 10 runs (218 atoms): 146 to 485 s each on 16 vCPUs (AMD EPYC, Intel Xeon)."]}